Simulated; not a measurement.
{"formula": "Al2Si2O7", "space_group": "C2/c", "property": "phonon spectrum", "method": {"name": "harmonic phonons by finite displacements in r²SCAN", "program": "The DFT code for the forces and phonopy 4.13 for the interpolation, with our own scripts for the force constants and sums", "known_error": "In our tests of r²SCAN on insulators without moments, the highest optical frequency at Γ, without any longitudinal shift, was typically 1.3% from the measured one (91 crystals) and the entropy at 298 K 1.2% (62), with nine in ten within about 6 and 4%, but one soft polar mode was 30% too low."}, "notes": ["The force constants are from frozen waves at 10 distinct wavevectors, on a superlattice that is at least 13 Å across.", "The LO–TO splitting is from Born charges and ε∞ found by perturbation theory with r²SCAN.", "The optical frequencies at Γ are without the shift of the longitudinal modes.", "The sums over the modes are given whether or not the crystal survives to each temperature, and leave out anharmonicity and thermal expansion.", "An instability between the calculated wavevectors could be missed, as could a weak one to a uniform strain.", "The Debye temperature is that of a Debye spectrum with the same mean frequency, and can lie far from the usual one, which rests on the sound waves.", "The dispersion's lines are in the reciprocal axes of the conventional cell, and run from Γ up to the wave that doubles the primitive cell. A point with * is interpolated, which is least sure for the lowest branches, and can make a real mode imaginary. At ζ = 0 the longitudinal modes have their shift for that direction.", "Wavevectors q are in the reciprocal axes of the conventional cell. After ≡ comes the shortest equivalent one.", "The remaining notes are on the crystal's structure and ground state.", "The gap in r²SCAN is typically 20 to 30% too narrow, by our tests."], "values": {"has_imaginary_modes": false, "highest_frequency_cm-1": 1182, "optical_frequencies_at_gamma_cm-1": [130, 140, 165, 176, 180, 186, 202, 205, 236, 282, 289, 294, 306, 323, 326, 329, 340, 347, 360, 367, 373, 407, 409, 410, 413, 414, 425, 444, 470, 485, 492, 506, 524, 544, 545, 556, 560, 560, 587, 612, 614, 637, 638, 643, 692, 707, 726, 732, 772, 840, 847, 866, 923, 948, 949, 983, 1006, 1066, 1072, 1080, 1084, 1089, 1130], "highest_longitudinal_frequency_at_gamma_cm-1": 1182, "frequencies_at_zone_boundary_cm-1": {"q = (0, 0, 1/2)": [97, 97, 106, 106, 140, 140, 170, 170, 187, 187, 236, 236, 264, 264, 287, 287, 317, 317, 354, 354, 370, 370, 377, 377, 394, 394, 408, 408, 450, 450, 473, 473, 486, 486, 505, 505, 541, 541, 571, 571, 589, 589, 613, 613, 627, 627, 666, 666, 712, 712, 762, 762, 855, 855, 935, 935, 948, 948, 999, 999, 1074, 1074, 1083, 1083, 1140, 1140], "q = (1, 0, 0)": [114, 127, 154, 166, 177, 184, 200, 206, 209, 228, 233, 253, 258, 274, 275, 287, 296, 317, 342, 344, 348, 360, 365, 372, 379, 387, 399, 434, 438, 446, 453, 473, 474, 485, 505, 505, 523, 524, 544, 567, 579, 580, 622, 625, 637, 642, 646, 646, 700, 729, 787, 793, 856, 867, 868, 900, 963, 967, 983, 1007, 1055, 1087, 1103, 1104, 1118, 1129], "q = (1/2, 1/2, 1/2)": [118, 125, 144, 152, 174, 185, 191, 201, 208, 209, 216, 228, 255, 266, 279, 300, 310, 319, 334, 340, 351, 352, 367, 382, 392, 410, 415, 427, 428, 430, 453, 467, 478, 479, 483, 506, 525, 530, 552, 556, 596, 608, 618, 632, 653, 657, 680, 683, 700, 709, 746, 759, 853, 858, 875, 950, 958, 973, 975, 990, 1069, 1077, 1079, 1107, 1114, 1163], "q = (1/2, 1/2, 0)": [123, 130, 137, 154, 167, 173, 186, 194, 198, 230, 233, 252, 253, 260, 273, 289, 296, 314, 329, 343, 349, 367, 368, 376, 386, 393, 406, 418, 440, 443, 452, 468, 481, 490, 504, 506, 514, 528, 556, 575, 577, 613, 616, 616, 643, 667, 678, 685, 706, 731, 743, 760, 846, 855, 866, 917, 962, 981, 983, 993, 1071, 1077, 1087, 1091, 1137, 1152], "q = (1, 0, 1/2) ≡ (0, 1, 1/2)": [138, 138, 146, 146, 177, 177, 196, 196, 231, 231, 240, 240, 266, 266, 292, 292, 308, 308, 326, 326, 364, 364, 374, 374, 392, 392, 406, 406, 432, 432, 469, 469, 483, 483, 497, 497, 524, 524, 566, 566, 569, 569, 607, 607, 638, 638, 670, 670, 705, 705, 794, 794, 856, 856, 895, 895, 967, 967, 989, 989, 1074, 1074, 1101, 1101, 1123, 1123]}, "dispersion_cm-1": {"(ζ, 0, 0)": {"ζ = 0": [0, 0, 0, 130, 140, 165, 176, 181, 186, 202, 205, 236, 282, 289, 294, 320, 323, 326, 329, 340, 347, 360, 367, 373, 407, 410, 410, 414, 418, 425, 455, 470, 485, 492, 506, 524, 544, 545, 560, 561, 587, 598, 612, 614, 638, 643, 667, 692, 707, 726, 749, 772, 843, 847, 923, 925, 948, 949, 983, 1006, 1066, 1072, 1084, 1089, 1130, 1168], "ζ = 1/2": [105, 111, 122, 138, 174, 175, 188, 191, 196, 216, 221, 238, 244, 254, 289, 292, 307, 319, 326, 343, 348, 362, 372, 381, 384, 392, 414, 430, 439, 444, 448, 471, 482, 485, 493, 527, 532, 534, 567, 572, 580, 601, 602, 628, 639, 660, 675, 678, 694, 717, 752, 761, 846, 858, 873, 917, 965, 980, 981, 993, 1061, 1088, 1098, 1101, 1126, 1141], "ζ = 1": [114, 127, 154, 166, 177, 184, 200, 206, 209, 228, 233, 253, 258, 274, 275, 287, 296, 317, 342, 344, 348, 360, 365, 372, 379, 387, 399, 434, 438, 446, 453, 473, 474, 485, 505, 505, 523, 524, 544, 567, 579, 580, 622, 625, 637, 642, 646, 646, 700, 729, 787, 793, 856, 867, 868, 900, 963, 967, 983, 1007, 1055, 1087, 1103, 1104, 1118, 1129]}, "(0, ζ, 0)": {"ζ = 0": [0, 0, 0, 130, 140, 165, 176, 180, 186, 202, 205, 236, 282, 289, 301, 306, 326, 329, 340, 344, 347, 360, 372, 373, 407, 409, 410, 413, 414, 425, 444, 470, 489, 492, 506, 524, 544, 556, 560, 561, 587, 596, 612, 614, 637, 642, 684, 692, 707, 726, 732, 774, 840, 866, 875, 948, 949, 959, 983, 1006, 1066, 1072, 1080, 1084, 1130, 1182], "ζ = 1/2": [107, 115, 120, 150, 154, 183, 199, 200, 223, 229, 243, 253, 256, 259, 261, 298, 303, 321, 321, 336, 342, 348, 372, 385, 403, 415, 415, 425, 431, 431, 448, 458, 479, 480, 492, 521, 522, 525, 556, 557, 587, 607, 618, 619, 622, 642, 671, 688, 716, 727, 757, 781, 847, 872, 873, 906, 948, 975, 987, 1001, 1061, 1085, 1090, 1099, 1110, 1165], "ζ = 1": [114, 127, 154, 166, 177, 184, 200, 206, 209, 228, 233, 253, 258, 274, 275, 287, 296, 317, 342, 344, 348, 360, 365, 372, 379, 387, 399, 434, 438, 446, 453, 473, 474, 485, 505, 505, 523, 524, 544, 567, 579, 580, 622, 625, 637, 642, 646, 646, 700, 729, 787, 793, 856, 867, 868, 900, 963, 967, 983, 1007, 1055, 1087, 1103, 1104, 1118, 1129]}, "(0, 0, ζ)": {"ζ = 0": [0, 0, 0, 130, 140, 165, 176, 180, 186, 202, 205, 236, 282, 289, 294, 308, 323, 326, 340, 347, 360, 365, 367, 373, 407, 410, 410, 414, 425, 436, 468, 470, 485, 492, 506, 524, 545, 555, 560, 561, 576, 587, 612, 614, 638, 643, 646, 692, 707, 726, 732, 772, 847, 851, 923, 948, 949, 960, 983, 1006, 1066, 1079, 1084, 1089, 1130, 1147], "ζ = 1/4*": [50, 55, 92, 131, 135, 143, 160, 182, 183, 211, 212, 239, 277, 284, 289, 292, 309, 326, 348, 356, 360, 364, 376, 378, 392, 402, 409, 421, 434, 441, 471, 475, 481, 493, 509, 512, 533, 554, 563, 574, 585, 586, 603, 617, 634, 637, 651, 683, 709, 718, 747, 770, 851, 854, 926, 946, 947, 953, 990, 1004, 1068, 1080, 1082, 1086, 1134, 1145], "ζ = 1/2": [97, 97, 106, 106, 140, 140, 170, 170, 187, 187, 236, 236, 264, 264, 287, 287, 317, 317, 354, 354, 370, 370, 377, 377, 394, 394, 408, 408, 450, 450, 473, 473, 486, 486, 505, 505, 541, 541, 571, 571, 589, 589, 613, 613, 627, 627, 666, 666, 712, 712, 762, 762, 855, 855, 935, 935, 948, 948, 999, 999, 1074, 1074, 1083, 1083, 1140, 1140]}}, "density_of_states": {"bin_width_cm-1": 100, "percent_of_modes": [1, 11, 12, 14, 14, 10, 10, 5, 5, 7, 6, 4]}, "mean_frequency_cm-1": 539, "mean_frequency_by_element_cm-1": {"Al": 451, "Si": 599, "O": 547}, "debye_temperature_of_the_mean_frequency_K": 1034, "widest_gap_cm-1": 48, "branch_groups": [{"branches": 52, "range_cm-1": [0, 794], "kinetic_energy_percent": {"O": 61, "Al": 22, "Si": 17}}, {"branches": 8, "range_cm-1": [840, 1007], "kinetic_energy_percent": {"O": 73, "Si": 24}}, {"branches": 6, "range_cm-1": [1055, 1182], "kinetic_energy_percent": {"O": 74, "Si": 23}}], "zero_point_energy_meV_per_atom": 100.2, "vibrational_free_energy_meV_per_atom": {"50 K": 100, "100 K": 100, "200 K": 95, "298 K": 86, "600 K": 27, "1000 K": -102}, "vibrational_entropy_J_per_K_mol_atoms": {"50 K": 0.3, "100 K": 1.9, "200 K": 6.8, "298 K": 12.0, "600 K": 24.8, "1000 K": 36.3}, "isochoric_heat_capacity_J_per_K_mol_atoms": {"50 K": 1.0, "100 K": 4.1, "200 K": 10.6, "298 K": 15.0, "600 K": 21.2, "1000 K": 23.4}, "isochoric_specific_heat_at_298_K_J_per_g_K": 0.745, "mean_on_site_force_constant_N_per_m": {"Al": 388, "Si": 753, "O": 370}, "rms_displacement_along_one_axis_at_298_K_Å": {"Al": 0.061, "Si": 0.058, "O": 0.077}, "rms_displacement_along_one_axis_at_0_K_Å": {"Al": 0.042, "Si": 0.039, "O": 0.053}, "rms_displacement_by_axis_at_298_K_Å": {"Al": {"a": 0.064, "b": 0.057, "c": 0.06}, "Si": {"a": 0.06, "b": 0.06, "c": 0.054}, "O": {"a": 0.078, "b": 0.074, "c": 0.074}}}, "measured": ["Measured on Al2Si2O7 (metakaolinite): standard entropy 32.8 cal/(mol K) (298 K).", "Measured on Al2Si2O7 (phase not stated): standard entropy 32.612 cal/(mol K) (298 K)."], "structure": {"cell": {"a": 6.91, "b": 7.656, "c": 9.4, "beta": 111.5}, "sites": [["Al", "8f", 0.1753, 0.0743, 0.4782], ["Si", "8f", 0.2386, 0.2533, 0.7953], ["O", "4e", 0, 0.6817, 0.25], ["O", "8f", 0.1078, 0.0901, 0.1055], ["O", "8f", 0.2144, 0.4209, 0.106], ["O", "8f", 0.2192, 0.2685, 0.366]], "relaxed_in": "r²SCAN", "starting_structure": "a calculated one from the Materials Project"}, "ground_state": {"method": "r²SCAN", "program": "dft", "energy_above_hull_meV_per_atom": 8, "magnetic_order": "none"}, "notes_on_the_results": {"notes": ["The zone's boundary is listed only where a wave doubles the cell. The softest mode there has 51% of its kinetic energy on O, 27% on Si and 22% on Al."]}, "run_times": {"this_property": ["r²SCAN single point (22 atoms, 64 k-points): 18 s on 4 vCPUs (AMD EPYC).", "r²SCAN single point, 151 runs: from 7 s (22 atoms, 64 k-points) to 22 s (44 atoms, 32 k-points) on 16 vCPUs, summing to 31 min.", "r²SCAN single point, 68 runs (88 atoms, 16 k-points): 18 to 29 s each on 16 vCPUs (AMD EPYC), summing to 25 min.", "r²SCAN DFPT permittivity and Born charges with their ground state (22 atoms, 45 k-points, further k-points of its own for the field's response): 3 s on one H100 GPU.", "phonopy, phonon spectrum and thermal properties from given force constants (22 atoms): 8 s on 4 vCPUs (AMD EPYC).", "phonopy, phonon density of states from given force constants (22 atoms): 4 s on 4 vCPUs (AMD EPYC).", "phonopy, phonon dispersion from given force constants (22 atoms): 2 s on 4 vCPUs (AMD EPYC).", "Together these used 15 vCPU-hours and 3 s of an H100."]}}